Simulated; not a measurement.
{"formula": "Cu3Ga", "space_group": "I4/mmm", "property": "electric field gradients and quadrupole couplings", "method": {"name": "r²SCAN", "program": "dft", "known_error": "In our tests on 74 crystals, 83 quadrupole couplings of various elements lay typically 10% from the measured ones, and within 25% four times in five, though small ones can be far off."}, "notes": ["The gradients are for atoms at rest. Vzz is the tensor's principal value of largest size. A coupling is the size of eQVzz/h, for the isotope's tabulated quadrupole moment Q (Stone, IAEA, INDC(NDS)-0833, 2021). A site's number counts its element's sites in the structure's order."], "caution": "Some of these results are doubtful; see the notes after them.", "structure": {"cell": {"a": 3.655, "c": 7.267}, "sites": [["Cu", "2a", 0, 0, 0], ["Cu", "4d", 0, 0.5, 0.25], ["Ga", "2b", 0, 0, 0.5]], "relaxed_in": "r²SCAN", "starting_structure": "a calculated one from the Alexandria database"}, "values": {"sites": {"Cu1": {"Vzz_1e21_V_per_m2": -2.36, "asymmetry": 0.0, "Vzz_axis": "along c", "isotope": "63Cu", "quadrupole_coupling_size_MHz": 12.6, "highest_NQR_line_MHz": 6.29}, "Cu2": {"Vzz_1e21_V_per_m2": 1.3, "asymmetry": 0.0, "Vzz_axis": "along c", "isotope": "63Cu", "quadrupole_coupling_size_MHz": 6.91, "highest_NQR_line_MHz": 3.45}, "Ga": {"Vzz_1e21_V_per_m2": null}}}, "ground_state": {"method": "r²SCAN", "program": "dft", "energy_above_hull_meV_per_atom": 7, "magnetic_order": "none"}, "notes_on_the_results": {"notes": ["In 10²¹ V/m², Vzz comes out as −0.01 (asymmetry 0.00) at Ga. That isn't given as a value, since it changes much with the k-points.", "At Cu2, a coarser mesh of k-points changes the gradient by 5%.", "By Löwdin's projections, Cu1's d orbitals hold 9.75 electrons, and dxy + dx²−y² − (dxz + dyz)/2 − dz² is −0.04, with z along the axis of Vzz; Cu2's d orbitals hold 9.75 electrons, and dxy + dx²−y² − (dxz + dyz)/2 − dz² is +0.02, with z along the axis of Vzz. These counts move charge from anions to cations, so they compare only between sites with like neighbours, and to about 0.03 electron. A positive imbalance makes Vzz more positive, but uneven p orbitals, which aren't counted, often outweigh it.", "The remaining notes are on the crystal's structure and ground state.", "The crystal lies 7 meV per atom above another structure of this formula, one built by analogy with a form of Cu₃Al, in space group Pmmn."]}, "run_times": {"this_property": ["r²SCAN single point with electric field gradients (4 atoms, 21,296 k-points): 22 s on 16 vCPUs (AMD EPYC).", "r²SCAN single point with electric field gradients (4 atoms, 8,192 k-points): 31 s on 4 vCPUs (AMD EPYC).", "r²SCAN single point (4 atoms, 4,500 k-points): 28 s on 4 vCPUs (AMD EPYC).", "Together these used 9.8 vCPU-minutes."]}}